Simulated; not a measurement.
{"formula": "SiP2O7", "space_group": "Pa-3", "property": "the optical frequencies, with the atoms that move in each", "method": {"name": "lattice dynamics at Γ, starting from the crystal as relaxed in PBE0", "program": "our DFT code", "run_in": "PBE0", "as_run": ["Our DFT code calculated the vibrations at Γ by perturbation theory in PBE0, for the relaxed crystal."], "in_general": "The harmonic frequencies at the zone centre of the primitive cell are calculated in the ground state's own method and magnetic order, for a metal or an insulator. They leave out the longitudinal shift, anharmonicity and the rest of the zone, so they can't show that a crystal is stable. Against 15 or more crystals' measurements, r²SCAN's and HSE06's highest frequency was typically 2 or 3% off, more if soft. Our DFT code gives the force constants, or VASP the forces on displaced atoms, from which our own scripts take them. The scripts impose the crystal's symmetry and the acoustic sum rule, and find the modes.", "caveats": ["This is the small average cell, with straight P–O–P links. The real cubic crystal has a cell 27 times as large, in which most are bent."]}, "notes": ["Our DFT code calculated the vibrations at Γ by perturbation theory in PBE0, for the relaxed crystal."], "structure": {"cell": {"a": 7.67}, "sites": [["Si", "4a", 0, 0, 0], ["P", "8c", 0.3812, 0.3812, 0.3812], ["O", "4b", 0.5, 0.5, 0.5], ["O", "24d", 0.0609, 0.6957, 0.4002]], "relaxed_in": "PBE0", "starting_structure": "a calculated one from the Materials Project"}, "values": {"lowest_optical_vibration_at_Γ_in_cm⁻¹": 99, "highest_vibration_at_Γ_without_the_longitudinal_shift_in_cm⁻¹": 1378}, "notes_on_the_results": {"notes": ["Optical vibrations at Γ in cm⁻¹, each with the element that has the largest share of its kinetic energy: 99 (×2, 84% O), 100 (×3, 99% O), 117 (×3, 84% O), 118 (74% O), 142 (×3, 92% O), 190 (71% O), 207 (×3, 73% O), 228 (×3, 94% O), 244 (×2, 85% O), 253 (×2, 65% O), 254 (92% O), 271 (×3, 81% O), 276 (×3, 90% O), 331 (×3, 59% O), 367 (×3, 83% O), 380 (×3, 55% O), 389 (×3, 82% O), 389 (97% O), 397 (×2, 92% O), 406 (×2, 61% O), 416 (×3, 89% O), 436 (×3, 87% O), 443 (×3, 58% O), 443 (×2, 90% O), 443 (×3, 81% O), 448 (49% O), 452 (×3, 64% O), 554 (×2, 59% O), 572 (×3, 69% O), 583 (×3, 51% O), 615 (53% Si), 635 (×3, 50% Si), 660 (×3, 41% Si), 672 (×2, 40% Si), 692 (×3, 41% O), 717 (80% P), 736 (×3, 73% P), 1075 (×3, 81% O), 1077 (82% O), 1153 (×2, 63% O), 1156 (×3, 62% O), 1206 (×3, 87% O), 1214 (×3, 65% O), 1218 (×2, 64% O), 1222 (96% O), 1222 (×3, 94% O), 1230 (×3, 65% O), 1271 (91% O), 1378 (×3, 69% O). In a polar crystal these are the transverse frequencies.", "Each element's frequency in cm⁻¹, if one of its atoms moved in every primitive cell, all in step, with the other atoms held, as a root mean square over sites and directions: Si 534, P 781 and O 689. The root mean square of all the frequencies at Γ, with the three acoustic ones as zero, is 695 cm⁻¹."]}, "run_times": {"this_calculation": ["Our DFT code, PBE0 DFPT Γ-point phonons with their ground state (40 atoms, 3×3×3 k-mesh): 20 min on 32 vCPUs (AMD EPYC)."]}}